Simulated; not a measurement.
{"formula": "TaNb14W", "space_group": "Cmmm", "property": "relaxed structure and formation energy", "method": {"name": "r²SCAN", "program": "dft", "known_error": "On alloys and other crystals with few anions or none in our tests, it missed measured formation enthalpies by 0.05 eV per atom and volumes by 1.5% on average. Its competing phases and elements may have used any of our builds. Put on one zero, their energies agreed within 0.13 meV per atom in nine of ten, but about one magnetic run in fifty ended in another state."}, "notes": ["A learned potential took the relaxation's first steps, and DFT finished it. No distortion of lower symmetry was looked for, except any that an order of spins or orbitals brings, so the crystal may be unstable against one.", "The values with spin–orbit coupling rest on a further run, with no atom moved. All the others leave it out.", "The hull is built from a list of measured and predicted phases of these elements, in the same method. Most of those were relaxed by a learned potential and then loosely by DFT, which in a few left the potential's cell as it was.", "In our tests the cohesive energies of 22 transition metals missed by 0.4 eV per atom on average, and a compound carries its elements' errors in proportion.", "The states at the Fermi level are averaged over about 0.1 eV.", "A label such as Nb1 counts that element's sites, in the structure's order.", "The formation energy is relative to bcc Ta, bcc Nb and bcc W.", "Our list of phases has no other structure of this formula, so none was compared."], "structure": {"cell": {"a": 6.581, "b": 9.306, "c": 9.333}, "sites": [["Ta", "2a", 0, 0, 0], ["Nb", "2c", 0.5, 0, 0.5], ["Nb", "2d", 0, 0, 0.5], ["Nb", "4e", 0.25, 0.25, 0], ["Nb", "4f", 0.25, 0.25, 0.5], ["Nb", "8n", 0, 0.2484, 0.2486], ["Nb", "8o", 0.2541, 0, 0.2459], ["W", "2b", 0.5, 0, 0]], "relaxed_in": "r²SCAN", "before_relaxation": {"source": "a calculated one from the Alexandria database", "space_group": "Cmmm", "cell": {"a": 6.597, "b": 9.392, "c": 9.337}, "sites": [["Ta", "2a", 0, 0, 0], ["Nb", "2c", 0.5, 0, 0.5], ["Nb", "2d", 0, 0, 0.5], ["Nb", "4e", 0.25, 0.25, 0], ["Nb", "4f", 0.25, 0.25, 0.5], ["Nb", "8n", 0, 0.2484, 0.2487], ["Nb", "8o", 0.2538, 0, 0.246], ["W", "2b", 0.5, 0, 0]]}}, "values": {"formation_energy_eV_per_atom": -0.001, "energy_above_hull_meV_per_atom": 12, "cohesive_energy_eV_per_atom": 6.62, "band_gap_eV": 0.0, "states_at_fermi_level_per_eV_per_atom": 1.28, "unenhanced_sommerfeld_coefficient_mJ_per_K2_per_mol_of_atoms": 3.01, "density_g_per_cm3": 9.68, "volume_Å3_per_atom": 17.86, "magnetic_order": "none", "formation_energy_with_spin_orbit_eV_per_atom": 0.0, "band_gap_with_spin_orbit_eV": 0.0, "states_at_fermi_level_with_spin_orbit_per_eV_per_atom": 1.28, "dimensions_of_bonding": 3, "is_polar": false, "nearest_neighbours_Å": {"Nb–W": 2.81, "Nb–Nb": 2.84, "Ta–Nb": 2.84}, "neighbours": {"Ta": "12 Nb (4 at 2.84, 4 at 2.85 and 4 at 3.28 Å) and 2 W at 3.29 Å", "Nb1, Nb2 and Nb4": "14 Nb (8 at 2.85 to 2.90 and 6 at 3.29 to 3.32 Å)", "Nb3": "10 Nb (4 at 2.84, 4 at 3.27 and 2 at 3.29 Å), 2 Ta at 2.85 Å and 2 W at 2.85 Å", "Nb5": "12 Nb (8 at 2.84 to 2.87 and 4 at 3.29 to 3.31 Å), 1 Ta at 3.28 Å and 1 W at 3.30 Å", "Nb6": "1 W at 2.81 Å, 1 Ta at 2.84 Å and 12 Nb at 2.85 to 3.34 Å", "W": "12 Nb (4 at 2.81, 4 at 2.85 and 4 at 3.30 Å) and 2 Ta at 3.29 Å"}, "lowest_mixture_of_other_formulas": [{"formula": "Nb", "share_of_atoms": 0.875}, {"formula": "TaW", "space_group": "Imma", "share_of_atoms": 0.125, "formation_energy_eV_per_atom": -0.107, "structure_is_from": "OQMD"}], "energy_above_that_mixture_meV_per_atom": 12}, "notes_on_the_results": {"notes": ["The relaxed crystal is itself among the listed phases, one from Alexandria.", "No lower state came from starting with parallel or opposed spins."]}, "run_times": {"relaxation_and_ground_state": ["The learned potential PET-MAD, first guess at the structure, which DFT may not use (16 atoms): 10 s on 4 vCPUs (Intel Xeon).", "r²SCAN single point, 2 runs (16 atoms): 12 s (108 k-points, light settings) and 14 s (32 k-points, spin-polarised) on 4 vCPUs (AMD EPYC).", "r²SCAN single point, 22 runs (16 atoms): from 7 s (108 k-points, spin-polarised, light settings) to 22 s (800 k-points) on 16 vCPUs, summing to 4.0 min.", "r²SCAN relaxation, 2 runs (16 atoms): 17 s (144 k-points, 6 steps) and 51 s (800 k-points, 4 steps) on 16 vCPUs (AMD EPYC).", "r²SCAN single point with band energies (16 atoms, 144 k-points, bands at 140 k-points): 17 s on 16 vCPUs (AMD EPYC).", "r²SCAN single point with density of states (16 atoms, 75 k-points, 600-point k-mesh for the density of states): 16 s on 16 vCPUs (AMD EPYC).", "r²SCAN+SOC single point with density of states (16 atoms, 75 k-points, 600-point k-mesh for the density of states): 47 s on 16 vCPUs (AMD EPYC).", "Together these used 1.8 vCPU-hours."]}}